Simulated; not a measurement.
{"material": "amorphous Hf₀.₈Si₀.₂O₁.₄₅N₀.₃₆ on monolayer MoTe₂", "family": "amorphous insulators on monolayer channels", "design": {"channel": "MoTe2", "host": "Hf", "guest": "Si", "share": 0.2, "nitrogen": 0.2}, "what": "one periodic stack of amorphous Hf₀.₈Si₀.₂O₁.₄₅N₀.₃₆ and monolayer MoTe₂, with two interfaces", "formula": "Hf40Mo12H8N18O77Si10Te24", "method": "A stack is periodic, with one perfect trigonal prismatic sheet of 12 formula units between the two faces of a film of the insulator. The film was melted and quenched alone by the learned potential PET-MAD, with every mass set to 25 u, and four hydrogens on each face, which extra anions balance (two H₂O in an oxide). Restraints kept it within 21 Å, the anions apart, and each hydrogen on an anion near its face. That potential, with D3's dispersion, laid the sheet on the film and set the stack's height. Then r²SCAN+rVV10 relaxed its atoms for up to about eight steps at Γ, and r²SCAN at one other k-point lined up the sheet and the film's middle by the potentials at their atoms. The insulator's edges are medians over 6 cells of the glass alone, which PET-MAD quenched and r²SCAN relaxed. They are from PBE0 with 1/ε∞ of exact exchange, in one snapshot of PET-MAD's zero-point and 300 K vibrations. The sheet is cut from the 2H crystal, as r²SCAN+rVV10 relaxes that. Its edges are the free sheet's in HSE06, each moved as spin–orbit coupling moves r²SCAN's. The code is our DFT code, but for the crystal, the spin–orbit shifts and the glass's ε∞, which are VASP's.", "check_against_measurements": {"summary": "This method failed its check, against 20 barriers for holes by photoemission on MoS₂ and WS₂ of one or more layers. A change of insulator was 1.31 eV off (root mean square), where 0.5 was allowed and predicting no change gives 1.28. The values were 1.0 eV off, and the worst, one each of TiO₂ and ZnO, 2.5 eV. Three changes of channel on silica were 0.95 eV off, against 0.57. Six conduction edges by internal photoemission were from 0.4 eV too low to 1.4 eV too high. These figures are from before hydrogen was tethered to the anions in the melt. The channel's gap, which the barrier for electrons subtracts, is unchecked, as are the density, the permittivity and the bonds.", "properties": {}}, "caveats": ["The barriers rest on the dipoles of the film's faces, which the potential and the assumed amount of hydrogen set, and the standard errors leave that out. The potential feels no long-range field, and nothing keeps a film unpolarised. So a stack's barriers are for the film's middle, between faces whose own can differ by 2 eV. An insulator that is grown on a sheet may meet it quite differently, and its screening of the sheet's gap isn't included.", "A stack has a gap if r²SCAN gives it over 0.3 eV at its one k-point. The others are averaged in, and the mean is unsound if they are the majority.", "By our own rule, a cell is partly crystallised if its cations' strongest Bragg peak is over half a perfect crystal's. Glassy ones have 0.15 to 0.4 of it, and some lie between.", "The hybrid's gaps of these glasses can miss those of real films by about 2 eV either way. Silica's is 9.9 eV against a measured 8.9 (Afanas'ev and Stesmans, 2000).", "The quick quench leaves defects in some films, such as molecules of water, or silicon with under four anions."], "this_stack": {"electron_barrier_ev": 0.616, "hole_barrier_ev": 3.301, "r2scan_gap_at_one_k_point_ev": 1.498}, "mean_of_all_stacks": {"electron_barrier_ev": 1.583, "hole_barrier_ev": 2.334, "percent_with_a_gap": 100.0}, "partly_crystallised": false, "strongest_bragg_peak_of_the_cations": 0.249, "closest_pair_across_without_hydrogen": {"atoms": "Te–O", "angstrom": 2.91}, "hydrogens_on_no_anion": 0, "oxygens_with_two_or_more_hydrogens": 0, "silicons_with_under_four_anions": 0, "quench_ps": 13.8, "structure_from_learned_potential": {"lattice_angstrom": [[12.271, 0.0, 0.0], [-6.135, 10.627, 0.0], [0.0, 0.0, 24.6]], "sites_fractional": [["Mo", 0.1763, 0.6697, 0.0803], ["Te", 0.8457, 0.3395, 0.0075], ["Te", 0.8446, 0.3377, 0.1541], ["Mo", 0.3445, 0.0053, 0.0803], ["Te", 0.01, 0.6714, 0.0082], ["Te", 0.0121, 0.6706, 0.1546], ["Mo", 0.1793, 0.172, 0.0816], ["Te", 0.8458, 0.8386, 0.0117], ["Te", 0.8462, 0.839, 0.1553], ["Mo", 0.3455, 0.5054, 0.0823], ["Te", 0.0131, 0.1722, 0.008], ["Te", 0.0133, 0.1732, 0.1546], ["Mo", 0.5115, 0.8367, 0.0807], ["Te", 0.179, 0.5038, 0.0083], ["Te", 0.1775, 0.505, 0.1545], ["Mo", 0.5118, 0.3391, 0.0813], ["Te", 0.1774, 0.0045, 0.0075], ["Te", 0.1805, 0.0059, 0.155], ["Mo", 0.6775, 0.6712, 0.0828], ["Te", 0.3448, 0.3387, 0.0089], ["Te", 0.3457, 0.3384, 0.1554], ["Mo", 0.8486, 0.007, 0.0816], ["Te", 0.5117, 0.6695, 0.0087], ["Te", 0.5115, 0.6721, 0.1554], ["Mo", 0.6788, 0.1728, 0.0805], ["Te", 0.3444, 0.8374, 0.0074], ["Te", 0.3421, 0.8361, 0.1517], ["Mo", 0.8449, 0.5049, 0.0816], ["Te", 0.5116, 0.1725, 0.0077], ["Te", 0.5111, 0.1713, 0.1533], ["Mo", 0.0139, 0.8385, 0.0825], ["Te", 0.6787, 0.5062, 0.0084], ["Te", 0.6781, 0.5041, 0.1549], ["Mo", 0.0115, 0.3384, 0.0811], ["Te", 0.6799, 0.005, 0.0084], ["Te", 0.6814, 0.0056, 0.1519], ["O", 0.6895, 0.3227, 0.4523], ["N", 0.8551, 0.4081, 0.6663], ["O", 0.051, 0.5536, 0.3121], ["Hf", 0.9632, 0.9829, 0.7711], ["Hf", 0.2313, 0.6019, 0.3212], ["O", 0.1906, 0.7515, 0.7346], ["Hf", 0.9951, 0.555, 0.8334], ["O", 0.0056, 0.7724, 0.4759], ["O", 0.35, 0.4513, 0.5347], ["O", 0.8375, 0.7823, 0.8964], ["Hf", 0.1661, 0.4114, 0.4137], ["O", 0.7897, 0.7606, 0.4665], ["O", 0.5124, 0.3577, 0.3962], ["Hf", 0.9261, 0.7489, 0.398], ["O", 0.0267, 0.2009, 0.4222], ["Hf", 0.4269, 0.8993, 0.5244], ["O", 0.6037, 0.5416, 0.5074], ["Hf", 0.2482, 0.864, 0.6696], ["O", 0.9472, 0.1272, 0.7961], ["O", 0.0866, 0.8074, 0.3609], ["N", 0.5555, 0.8024, 0.4141], ["Hf", 0.0036, 0.1762, 0.6286], ["Hf", 0.7068, 0.4254, 0.3877], ["Si", 0.9475, 0.1621, 0.4782], ["Hf", 0.9729, 0.9232, 0.5009], ["O", 0.0498, 0.2276, 0.5299], ["Si", 0.4203, 0.6598, 0.4263], ["O", 0.9046, 0.2063, 0.6924], ["Hf", 0.2689, 0.9102, 0.3661], ["O", 0.0399, 0.9275, 0.836], ["Hf", 0.6912, 0.7219, 0.8466], ["Si", 0.4088, 0.7239, 0.6316], ["N", 0.4023, 0.2495, 0.5288], ["Si", 0.7305, 0.666, 0.5207], ["O", 0.8082, 0.4321, 0.8551], ["Hf", 0.686, 0.8689, 0.4797], ["O", 0.7539, 0.8491, 0.7789], ["O", 0.0174, 0.8534, 0.5741], ["Hf", 0.4844, 0.8416, 0.2875], ["Hf", 0.3709, 0.3806, 0.3463], ["O", 0.5204, 0.9869, 0.2395], ["N", 0.3189, 0.024, 0.3025], ["O", 0.562, 0.1148, 0.6347], ["O", 0.1212, 0.714, 0.6302], ["Hf", 0.2754, 0.6668, 0.7681], ["N", 0.4046, 0.8595, 0.6196], ["N", 0.4961, 0.0873, 0.5258], ["N", 0.4691, 0.5553, 0.4102], ["O", 0.7137, 0.7766, 0.5522], ["O", 0.123, 0.4996, 0.7193], ["O", 0.3076, 0.6127, 0.5904], ["O", 0.9784, 0.5379, 0.5545], ["Hf", 0.517, 0.4377, 0.6792], ["Si", 0.9491, 0.4786, 0.3596], ["O", 0.9117, 0.3511, 0.7931], ["Hf", 0.4908, 0.3648, 0.8106], ["N", 0.2689, 0.3132, 0.4424], ["N", 0.7263, 0.2963, 0.5703], ["O", 0.5846, 0.2667, 0.8126], ["Si", 0.5163, 0.844, 0.8289], ["O", 0.8358, 0.6997, 0.81], ["N", 0.275, 0.6103, 0.4038], ["O", 0.4097, 0.908, 0.4379], ["Hf", 0.7595, 0.2199, 0.6528], ["O", 0.6588, 0.4493, 0.7405], ["O", 0.9526, 0.8317, 0.7249], ["O", 0.3656, 0.0085, 0.8395], ["O", 0.6297, 0.6266, 0.7116], ["O", 0.7873, 0.8571, 0.6657], ["O", 0.655, 0.0325, 0.45], ["Hf", 0.6328, 0.7885, 0.7145], ["O", 0.8768, 0.2459, 0.4905], ["N", 0.243, 0.2018, 0.3354], ["O", 0.3967, 0.3502, 0.7428], ["N", 0.0765, 0.3734, 0.6124], ["O", 0.1617, 0.3019, 0.7093], ["Si", 0.5167, 0.9774, 0.6601], ["N", 0.2507, 0.8736, 0.5299], ["O", 0.4279, 0.9588, 0.7127], ["O", 0.8049, 0.3826, 0.3371], ["O", 0.3425, 0.655, 0.6889], ["O", 0.153, 0.0729, 0.5088], ["Hf", 0.4978, 0.0876, 0.7806], ["O", 0.355, 0.6655, 0.2625], ["Hf", 0.6858, 0.1943, 0.4969], ["O", 0.4881, 0.7494, 0.7743], ["N", 0.0275, 0.7068, 0.8721], ["O", 0.8182, 0.123, 0.6001], ["O", 0.5529, 0.9817, 0.3471], ["O", 0.0081, 0.411, 0.3968], ["Hf", 0.8116, 0.6428, 0.732], ["Hf", 0.2482, 0.0698, 0.8261], ["Hf", 0.0681, 0.7363, 0.5445], ["N", 0.9209, 0.5652, 0.7592], ["Si", 0.9479, 0.7775, 0.8583], ["Si", 0.3084, 0.5552, 0.5303], ["O", 0.6201, 0.4282, 0.6144], ["O", 0.4197, 0.2426, 0.6538], ["O", 0.3465, 0.2413, 0.854], ["Hf", 0.0024, 0.3895, 0.5443], ["Hf", 0.8025, 0.4827, 0.5983], ["Si", 0.543, 0.9372, 0.4078], ["O", 0.3496, 0.1138, 0.7538], ["Hf", 0.3161, 0.0588, 0.4983], ["O", 0.9307, 0.9967, 0.5906], ["O", 0.5202, 0.5113, 0.3039], ["O", 0.6033, 0.9086, 0.5432], ["O", 0.23, 0.4291, 0.3369], ["O", 0.5744, 0.5368, 0.8416], ["O", 0.8194, 0.8027, 0.347], ["O", 0.8243, 0.6282, 0.5489], ["Hf", 0.2376, 0.2555, 0.5383], ["N", 0.8599, 0.0081, 0.4874], ["O", 0.5736, 0.9861, 0.8086], ["Hf", 0.4612, 0.4149, 0.463], ["O", 0.7306, 0.5968, 0.3818], ["O", 0.2808, 0.0516, 0.4206], ["O", 0.3899, 0.4686, 0.6489], ["Hf", 0.7338, 0.927, 0.602], ["N", 0.3559, 0.7862, 0.8433], ["Hf", 0.2474, 0.174, 0.6981], ["O", 0.6711, 0.1988, 0.7292], ["Hf", 0.1632, 0.134, 0.4041], ["Hf", 0.7584, 0.3647, 0.7696], ["N", 0.5941, 0.8086, 0.8755], ["Hf", 0.6166, 0.6628, 0.3485], ["O", 0.1669, 0.4863, 0.5028], ["O", 0.8823, 0.6381, 0.6571], ["Hf", 0.9775, 0.8979, 0.6478], ["Hf", 0.0092, 0.5703, 0.6894], ["O", 0.6422, 0.9684, 0.6731], ["O", 0.0195, 0.0599, 0.6889], ["O", 0.1811, 0.981, 0.6648], ["O", 0.3192, 0.7956, 0.3306], ["O", 0.0098, 0.9502, 0.4204], ["O", 0.4071, 0.6794, 0.4961], ["O", 0.1592, 0.5548, 0.8228], ["O", 0.5506, 0.7507, 0.6338], ["Hf", 0.0063, 0.2831, 0.7571], ["O", 0.9108, 0.5634, 0.3997], ["Hf", 0.5219, 0.2393, 0.5877], ["O", 0.1882, 0.207, 0.6163], ["O", 0.6072, 0.7873, 0.2997], ["O", 0.1513, 0.1085, 0.7702], ["Hf", 0.2253, 0.4575, 0.6634], ["H", 0.5578, 0.0621, 0.2615], ["H", 0.8489, 0.8869, 0.3342], ["H", 0.3005, 0.0967, 0.3023], ["H", 0.3514, 0.0111, 0.2668], ["H", 0.3368, 0.8587, 0.8493], ["H", 0.7636, 0.4608, 0.8777], ["H", 0.6273, 0.8684, 0.9078], ["H", 0.3169, 0.7243, 0.8745]]}, "structure_after_r2scan": {"lattice_angstrom": [[12.271, 0.0, 0.0], [-6.135, 10.627, 0.0], [0.0, 0.0, 24.6]], "sites_fractional": [["Mo", 0.225, 0.6759, 0.0784], ["Te", 0.8974, 0.3512, 0.006], ["Te", 0.8971, 0.3483, 0.1498], ["Mo", 0.3974, 0.0207, 0.0775], ["Te", 0.0637, 0.6821, 0.0057], ["Te", 0.0641, 0.6807, 0.1538], ["Mo", 0.2278, 0.1805, 0.0775], ["Te", 0.9023, 0.8512, 0.01], ["Te", 0.8994, 0.8514, 0.1513], ["Mo", 0.3969, 0.5186, 0.0787], ["Te", 0.0649, 0.183, 0.0032], ["Te", 0.0659, 0.1847, 0.1521], ["Mo", 0.5672, 0.849, 0.0782], ["Te", 0.231, 0.5157, 0.0039], ["Te", 0.228, 0.5126, 0.1521], ["Mo", 0.5667, 0.3503, 0.078], ["Te", 0.2294, 0.0151, 0.004], ["Te", 0.2328, 0.019, 0.1522], ["Mo", 0.7288, 0.6802, 0.0796], ["Te", 0.3977, 0.3506, 0.006], ["Te", 0.3967, 0.349, 0.1504], ["Mo", 0.9013, 0.0219, 0.0782], ["Te", 0.5657, 0.6814, 0.0057], ["Te", 0.5635, 0.683, 0.1529], ["Mo", 0.7272, 0.1805, 0.0775], ["Te", 0.3957, 0.8479, 0.0068], ["Te", 0.3936, 0.8474, 0.148], ["Mo", 0.8971, 0.5193, 0.079], ["Te", 0.5637, 0.1841, 0.0036], ["Te", 0.5639, 0.1838, 0.1513], ["Mo", 0.0702, 0.8493, 0.0802], ["Te", 0.7316, 0.518, 0.0049], ["Te", 0.73, 0.5152, 0.1528], ["Mo", 0.0667, 0.3485, 0.0772], ["Te", 0.7322, 0.0163, 0.0047], ["Te", 0.734, 0.0174, 0.1504], ["O", 0.6826, 0.3333, 0.4559], ["N", 0.8425, 0.4062, 0.668], ["O", 0.042, 0.5458, 0.3099], ["Hf", 0.9475, 0.9788, 0.7724], ["Hf", 0.224, 0.6009, 0.3198], ["O", 0.1765, 0.7496, 0.7367], ["Hf", 0.9781, 0.5502, 0.837], ["O", 0.9943, 0.7702, 0.4766], ["O", 0.3295, 0.4404, 0.5318], ["O", 0.8178, 0.7757, 0.8986], ["Hf", 0.1495, 0.4073, 0.4124], ["O", 0.7756, 0.7578, 0.4687], ["O", 0.5008, 0.357, 0.3962], ["Hf", 0.9227, 0.747, 0.3971], ["O", 0.0154, 0.198, 0.4261], ["Hf", 0.4193, 0.8995, 0.525], ["O", 0.5895, 0.5343, 0.5113], ["Hf", 0.2355, 0.8618, 0.6716], ["O", 0.9323, 0.1237, 0.796], ["O", 0.0862, 0.8172, 0.3613], ["N", 0.528, 0.8189, 0.4252], ["Hf", 0.9902, 0.1722, 0.6313], ["Hf", 0.6938, 0.4208, 0.3874], ["Si", 0.9335, 0.1581, 0.4813], ["Hf", 0.9614, 0.9202, 0.5016], ["O", 0.0387, 0.2217, 0.532], ["Si", 0.4091, 0.6651, 0.4285], ["O", 0.8921, 0.2055, 0.6943], ["Hf", 0.2696, 0.9203, 0.3621], ["O", 0.0212, 0.9228, 0.8378], ["Hf", 0.6732, 0.7174, 0.8495], ["Si", 0.3936, 0.7183, 0.632], ["N", 0.3884, 0.2429, 0.5279], ["Si", 0.716, 0.6611, 0.5227], ["O", 0.7906, 0.4264, 0.856], ["Hf", 0.6719, 0.8593, 0.4802], ["O", 0.7374, 0.8424, 0.7799], ["O", 0.0094, 0.8532, 0.5748], ["Hf", 0.4783, 0.8424, 0.2905], ["Hf", 0.346, 0.3651, 0.3452], ["O", 0.5585, 0.9867, 0.2391], ["N", 0.3205, 0.0301, 0.2965], ["O", 0.5475, 0.111, 0.6359], ["O", 0.1098, 0.7137, 0.6321], ["Hf", 0.26, 0.6637, 0.7694], ["N", 0.3918, 0.8553, 0.6194], ["N", 0.4872, 0.0873, 0.5281], ["N", 0.4789, 0.5771, 0.4141], ["O", 0.6961, 0.77, 0.554], ["O", 0.1074, 0.4944, 0.7204], ["O", 0.2919, 0.6028, 0.5919], ["O", 0.9677, 0.536, 0.5571], ["Hf", 0.5035, 0.4332, 0.6803], ["Si", 0.9373, 0.4728, 0.3565], ["O", 0.8962, 0.3472, 0.7937], ["Hf", 0.4761, 0.3609, 0.8116], ["N", 0.2642, 0.3186, 0.4313], ["N", 0.7157, 0.2954, 0.5736], ["O", 0.569, 0.2626, 0.8131], ["Si", 0.5009, 0.8424, 0.8291], ["O", 0.8196, 0.6964, 0.8117], ["N", 0.2634, 0.6036, 0.4042], ["O", 0.3924, 0.9331, 0.4387], ["Hf", 0.7463, 0.2175, 0.6547], ["O", 0.6443, 0.4463, 0.742], ["O", 0.9371, 0.8283, 0.7265], ["O", 0.353, 0.007, 0.8402], ["O", 0.6151, 0.6226, 0.711], ["O", 0.773, 0.8532, 0.6662], ["O", 0.6443, 0.0541, 0.4475], ["Hf", 0.6192, 0.7848, 0.7149], ["O", 0.8661, 0.2446, 0.4933], ["N", 0.2175, 0.1899, 0.332], ["O", 0.3815, 0.3427, 0.7434], ["N", 0.0659, 0.3686, 0.6135], ["O", 0.1467, 0.2962, 0.7101], ["Si", 0.5038, 0.9731, 0.6601], ["N", 0.2412, 0.8735, 0.5308], ["O", 0.4154, 0.953, 0.7132], ["O", 0.7914, 0.3788, 0.3359], ["O", 0.3255, 0.652, 0.6895], ["O", 0.1434, 0.0703, 0.5065], ["Hf", 0.4828, 0.0847, 0.7806], ["O", 0.3525, 0.6683, 0.2635], ["Hf", 0.6761, 0.1999, 0.4982], ["O", 0.4728, 0.7476, 0.7744], ["N", 0.0099, 0.7027, 0.8736], ["O", 0.8083, 0.1222, 0.6021], ["O", 0.5266, 0.9863, 0.3484], ["O", 0.9892, 0.4003, 0.3948], ["Hf", 0.7971, 0.6408, 0.7341], ["Hf", 0.2317, 0.0635, 0.8282], ["Hf", 0.0586, 0.7355, 0.5452], ["N", 0.9063, 0.5621, 0.7613], ["Si", 0.9293, 0.7732, 0.8607], ["Si", 0.2903, 0.5468, 0.5309], ["O", 0.6073, 0.4246, 0.6164], ["O", 0.4053, 0.2369, 0.6543], ["O", 0.3304, 0.2362, 0.8535], ["Hf", 0.9891, 0.3864, 0.5465], ["Hf", 0.7898, 0.4809, 0.5998], ["Si", 0.5262, 0.953, 0.4106], ["O", 0.3311, 0.1035, 0.754], ["Hf", 0.3089, 0.0547, 0.4936], ["O", 0.919, 0.9927, 0.5921], ["O", 0.5077, 0.4965, 0.3052], ["O", 0.5939, 0.9091, 0.5434], ["O", 0.2168, 0.4265, 0.3358], ["O", 0.5556, 0.5333, 0.8407], ["O", 0.8141, 0.7862, 0.3411], ["O", 0.8138, 0.6282, 0.5508], ["Hf", 0.2249, 0.2464, 0.5423], ["N", 0.8423, 0.0037, 0.4905], ["O", 0.5583, 0.9839, 0.808], ["Hf", 0.451, 0.4195, 0.4611], ["O", 0.7216, 0.5918, 0.3889], ["O", 0.2667, 0.0549, 0.4168], ["O", 0.3756, 0.4628, 0.65], ["Hf", 0.7226, 0.9254, 0.6017], ["N", 0.3407, 0.7857, 0.8438], ["Hf", 0.2328, 0.1679, 0.7001], ["O", 0.6564, 0.1956, 0.7302], ["Hf", 0.1446, 0.127, 0.4024], ["Hf", 0.7436, 0.3607, 0.7712], ["N", 0.5788, 0.8079, 0.8753], ["Hf", 0.6074, 0.6461, 0.3479], ["O", 0.1497, 0.4815, 0.5031], ["O", 0.8706, 0.6379, 0.6594], ["Hf", 0.9629, 0.8918, 0.6487], ["Hf", 0.9954, 0.5683, 0.6915], ["O", 0.63, 0.9653, 0.6731], ["O", 0.004, 0.054, 0.6906], ["O", 0.1649, 0.9754, 0.6666], ["O", 0.3078, 0.7917, 0.3328], ["O", 0.9916, 0.9444, 0.4211], ["O", 0.3889, 0.6729, 0.4988], ["O", 0.1431, 0.5518, 0.8232], ["O", 0.5353, 0.7456, 0.635], ["Hf", 0.9937, 0.2818, 0.7589], ["O", 0.9068, 0.564, 0.3957], ["Hf", 0.508, 0.2364, 0.5886], ["O", 0.1748, 0.1978, 0.6184], ["O", 0.5902, 0.7847, 0.3158], ["O", 0.1362, 0.102, 0.7717], ["Hf", 0.212, 0.4538, 0.6652], ["H", 0.6097, 0.0666, 0.2569], ["H", 0.8421, 0.8674, 0.3249], ["H", 0.2851, 0.0887, 0.2906], ["H", 0.3819, 0.0402, 0.2667], ["H", 0.3249, 0.8606, 0.8494], ["H", 0.7414, 0.4403, 0.8827], ["H", 0.6074, 0.8624, 0.9093], ["H", 0.3043, 0.7272, 0.8763]]}, "definitions": "The barrier for holes is the channel's valence edge less the insulator's, and that for electrons is the insulator's conduction edge less the channel's. By our own rule, the glass's valence edge passes over one filled level for every 20 anions, which in oxides usually puts it 0.2 to 0.7 eV under the highest, and with nitrogen can put it further. Its conduction edge passes over up to as many empty levels that are spread over fewer than ten atoms.", "run_times": ["r²SCAN and HSE06 on the channel in our DFT code, 2 runs (3 to 12 atoms): 17 to 235 s each on 16 vCPUs (AMD EPYC, Intel Xeon).", "melt, quench and vibrations of the glass with PET-MAD, 6 runs (99 atoms): 924 to 2,653 s each on 4 vCPUs (AMD EPYC, Intel Xeon).", "r²SCAN relaxation of the glass in our DFT code, 6 runs (99 atoms): 152 to 981 s each on 16 vCPUs (AMD EPYC, Intel Xeon).", "levels of the glass in our DFT code, once with HSE06 and twice with dielectric-dependent PBE0, 6 runs (99 atoms): 371 to 793 s each on 16 vCPUs (AMD EPYC, Intel Xeon).", "melt and quench of the film with PET-MAD, 16 runs (153 atoms): 933 to 1,965 s each on 4 vCPUs (AMD EPYC, Intel Xeon).", "relaxation of the sheet on the film with PET-MAD and D3, 16 runs (189 atoms): 370 to 1,001 s each on 4 vCPUs (AMD EPYC, Intel Xeon).", "r²SCAN+rVV10 relaxation of the stack in our DFT code, 16 runs (189 atoms): 131 to 478 s each on 16 vCPUs (AMD EPYC, Intel Xeon)."]}